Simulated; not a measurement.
{"formula": "Sr3PbO", "space_group": "Pm-3m", "property": "surface energy and work function", "of": {"face": "(1 0 0)", "terminations": ["SrPb, with Sr2O at 2.57 Å beneath it as cut", "Sr2O, with SrPb at 2.57 Å beneath it as cut"]}, "method": {"name": "r²SCAN+rVV10 on a slab", "program": "dft", "known_error": "In our r²SCAN tests, work functions were 0.2 eV too low on average and up to 0.7 (37 faces of 16 crystals), and five elements' mean surface energies within 21% of measurement; compounds' are untested."}, "notes": ["The surface stress is rough: in our test on one face of a metal, it went from 0.8 to 1.9 N/m with the mesh and the thickness.", "The cut breaks 15.1 Sr–Pb (3.63 Å) and 3.8 Sr–O (2.57 Å) bonds per nm², for the two new faces together.", "The slab's two sides differ, so its energy and stress are their means, and any pair of numbers is in the order of the terminations.", "The slab is bare and stoichiometric. A learned potential (PET-OMat) chose its cut and starting positions, from which r²SCAN+rVV10 relaxed it, with its middle held. A reconstruction may have been missed, and no other thickness was tried.", "The values leave out spin–orbit coupling."], "caution": "Some of these results are doubtful; see the notes after them.", "values": {"mean_surface_energy_J_per_m2": 0.94, "work_function_eV": [3.31, 2.93], "mean_tensile_surface_stress_averaged_over_directions_N_per_m": 0.9, "outer_atoms_move_out_from_slab_middle_A": [{"Sr": 0.17, "Pb": -0.22}, {"Sr": 0.06, "O": -0.13}]}, "structure": {"cell": {"a": 5.14}, "sites": [["Sr", "3c", 0, 0.5, 0.5], ["Pb", "1a", 0, 0, 0], ["O", "1b", 0.5, 0.5, 0.5]], "relaxed_in": "r²SCAN+rVV10", "starting_structure": "a measured one from the Crystallography Open Database", "slab": {"atoms": 15, "thickness_A": 15.4, "surface_cell": {"a": 5.14, "b": 5.14, "gamma": 90.0}}}, "ground_state": {"method": "r²SCAN+rVV10", "program": "dft", "energy_above_hull_meV_per_atom": 0, "magnetic_order": "none"}, "notes_on_the_results": {"notes": ["Those differ slightly, which adds to the error of any difference between the runs, and can by itself fail a check.", "Another cut of this face gives 0.95 J/m².", "The remaining notes are on the crystal's structure and ground state.", "The ground state's bands, in r²SCAN+rVV10, touch or overlap only slightly, and that functional can close a real gap."]}, "run_times": {"this_property": ["The learned potential PET-OMat, first guess at the structure, which DFT may not use (5 atoms): 7 s on 4 vCPUs (Intel Xeon).", "The learned potential PET-OMat, screening and relaxations of candidate slabs, 3 runs (at most 112 atoms): from 31 s (1 face) to 1.7 min (7 faces) on 16 vCPUs (AMD EPYC), summing to 2.9 min.", "r²SCAN+rVV10 relaxation in a fixed cell, 4 runs (cell with vacuum): from 23 s (25 atoms, 25 k-points, 5 steps) to 67 s (50 atoms, 15 k-points, 6 steps) on 16 vCPUs (AMD EPYC), summing to 3.0 min.", "r²SCAN+rVV10 relaxation in a fixed cell (20 atoms, 40 k-points, cell with vacuum, 4 steps): 88 s on 4 vCPUs (Intel Xeon 6975P-C).", "r²SCAN+rVV10 single point, 5 runs: from 13 s (10 atoms, 858 k-points) to 94 s (50 atoms, 40 k-points, cell with vacuum) on 16 vCPUs (AMD EPYC), summing to 3.0 min.", "r²SCAN+rVV10 single point, 4 runs: from 12 s (5 atoms, 1,573 k-points) to 3.1 min (20 atoms, 88 k-points, cell with vacuum) on 4 vCPUs, summing to 4.6 min.", "r²SCAN+rVV10 single point (30 atoms, 66 k-points, cell with vacuum): 2.6 min on 16 vCPUs (AMD EPYC).", "r²SCAN+rVV10 single point with band energies (50 atoms, 40 k-points, bands at 14 k-points, cell with vacuum): 1.9 min on 16 vCPUs (AMD EPYC).", "Together these used 4.0 vCPU-hours.", "These runs were for 5 cuts of its faces together."]}}